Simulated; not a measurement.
{"formula": "Mg3TaRh4", "space_group": "Pmmm", "property": "surface energy and work function", "of": {"face": "(0 1 0)", "terminations": ["MgTaRh2, with Mg2Rh2 at 2.20 Å beneath it as cut", "Mg2Rh2, with MgTaRh2 at 2.20 Å beneath it as cut"]}, "method": {"name": "r²SCAN on a slab", "program": "dft", "known_error": "In our r²SCAN tests, work functions were 0.2 eV too low on average and up to 0.7 (37 faces of 16 crystals), and five elements' mean surface energies within 21% of measurement; compounds' are untested."}, "notes": ["The surface stress is rough: in our test on one face of a metal, it went from 0.8 to 1.9 N/m with the mesh and the thickness.", "The slab's two sides differ, so its energy and stress are their means, and any pair of numbers is in the order of the terminations.", "The slab is bare and stoichiometric. A learned potential (PET-OMat) chose its cut and starting positions, from which r²SCAN relaxed it, with its middle held. A reconstruction may have been missed, and no other thickness was tried.", "The values leave out spin–orbit coupling."], "values": {"mean_surface_energy_J_per_m2": 1.81, "work_function_eV": [4.46, 4.04], "mean_tensile_surface_stress_averaged_over_directions_N_per_m": 1.3, "outer_atoms_move_out_from_slab_middle_A": [{"Mg": 0.07, "Ta": -0.05, "Rh": -0.06}, {"Mg": 0.11, "Rh": {"least": -0.27, "greatest": -0.13}}]}, "structure": {"cell": {"a": 3.172, "b": 4.398, "c": 8.669}, "sites": [["Mg", "1a", 0, 0, 0], ["Mg", "2r", 0, 0.5, 0.2425], ["Ta", "1c", 0, 0, 0.5], ["Rh", "1f", 0.5, 0.5, 0], ["Rh", "1h", 0.5, 0.5, 0.5], ["Rh", "2s", 0.5, 0, 0.2646]], "relaxed_in": "r²SCAN", "starting_structure": "a calculated one from the Alexandria database", "slab": {"atoms": 24, "thickness_A": 13.2, "surface_cell": {"a": 3.17, "b": 8.67, "gamma": 90.0}}}, "ground_state": {"method": "r²SCAN", "program": "dft", "energy_above_hull_meV_per_atom": 30, "magnetic_order": "none"}, "notes_on_the_results": {"notes": ["The cut breaks 21.8 Mg–Rh (2.71 to 2.72 Å), 7.3 Mg–Mg (3.04 Å), 7.3 Mg–Ta (3.13 Å), 7.3 Rh–Rh (3.00 Å) and 7.3 Ta–Rh (2.71 Å) bonds per nm², for the two new faces together.", "The remaining notes are on the crystal's structure and ground state.", "The crystal lies 30 meV per atom above another structure of this formula, one built by analogy with a form of ThMg₃Rh₄, in space group R-3m."]}, "run_times": {"this_property": ["The learned potential PET-OMat, first guess at the structure, which DFT may not use (8 atoms): 7 s on 4 vCPUs (Intel Xeon).", "The learned potential PET-OMat, screening and relaxations of candidate slabs, 3 runs (at most 112 atoms): from 21 s (1 face) to 87 s (12 faces) on 16 vCPUs (Intel Xeon), summing to 2.3 min.", "r²SCAN relaxation in a fixed cell, 5 runs (cell with vacuum, 4 steps): from 15 s (16 atoms, 108 k-points) to 3.3 min (48 atoms, 24 k-points) on 16 vCPUs, summing to 7.1 min.", "r²SCAN single point, 10 runs: from 7 s (8 atoms, 1,890 k-points) to 70 s (24 atoms, 126 k-points, cell with vacuum) on 16 vCPUs, summing to 6.5 min.", "Together these used 4.3 vCPU-hours.", "These runs were for 5 cuts of its faces together."]}}